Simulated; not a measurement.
{"molecule": "Ni(OH)(Me-amd)", "what": "The cross section and rate for the ionisation of (N,N'-dimethylacetamidinato)(hydroxo)nickel by electrons, with its polarisability, in the gas", "formula": "C4H10N2NiO", "ligands": {"OH": "hydroxo", "Me-amd": "N,N'-dimethylacetamidinato"}, "about": "Each species is calculated as one molecule in vacuum, in its lowest form found. Molecules are chosen to fill series, and some have never been made.", "series": ["The ions of M(OH)(Me-amd), in the gas", "The ions of Ni(OH)X, in the gas", "The ions of Ni(OH)₂₋ₙ(Me-amd)ₙ, in the gas"], "method": {"structure": "The lowest form found of the neutral, a triplet, from starts that the learned potential OrbMol-v2 proposed. It was relaxed in ωB97X-D3(BJ), in PySCF.", "cross_section": "The binary-encounter-Bethe (BEB) model of Kim and Rudd (Phys. Rev. A 50, 3954), a formula with no fitted constant, on the binding and kinetic energies of Hartree–Fock orbitals from PySCF 2.15.1. Those are in def2-TZVP. The level with the largest share (95%) of the orbital that ωB97X-D3(BJ)'s ion lacks is moved to ωB97M-V's vertical ionisation energy, as is any that lies above that, and the others keep Hartree–Fock's energies, which are often too deep. The rates depend strongly on those levels, so they're rougher than the peak. It's the total over all the ions that a collision gives, but leaves out excitation followed by autoionisation. Orbitals of like energies are listed together. Atoms beyond Ne have that basis uncontracted, and SBKJC core potentials, after Huo and Kim (Chem. Phys. Lett. 319, 576). Ionisation from those cores is left out.", "on_G₀W₀'s_levels": "The same sum, on ωB97X-D3(BJ)'s orbitals in that basis, with their binding energies from PySCF's G₀W₀ (density-fitted, by analytic continuation), and with no level moved. Each estimates a band of the photoelectron spectrum, without spin–orbit coupling, though beyond about 20 eV a real band often breaks up into satellites. Levels that DFT puts deeper than 40 eV only keep DFT's energies, and are marked so. A level's make-up is Löwdin's, in the free atoms' orbitals. Each spin has levels of its own, which only roughly stand for the ion's multiplets.", "dipole_and_polarisability": "ωB97M-V without its VV10 term, in PySCF, with all electrons in x2c-TZVPPall and diffuse functions. The polarisability is the electronic part alone, from the dipole in small static fields."}, "checks_against_measurements": ["On 1 measured peak cross section of a transition metal's compound, BEB on Hartree–Fock's levels is off by 0.30 Å² (2.0%), but that is too few to judge. BEB on G₀W₀'s levels is off by 9.7%.", "The rates, and the cross sections away from the peak, aren't checked.", "On 23 measured first photoelectron bands of transition metals' compounds (mostly closed shells), G₀W₀ is off by a mean of 0.25 eV (2.6%) and at most 0.7 eV, which passes the limit of 5% that was set beforehand. Their deeper levels aren't checked.", "On 16 measured polarisabilities (of hydrides, halides, three metallocenes and OsO4), ωB97M-V is off by a mean of 0.31 Å³ (3.6%), which passes the limit of 6% that was set beforehand, as do its trends. It had no case like this one, so this counts as unchecked."], "vertical_ionisation_energy_eV": {"ωB97M-V": 7.76, "PBE0-D3(BJ)": 7.6, "r²SCAN-D4": 7.43, "B2GP-PLYP-D3(BJ)": 7.88}, "Hartree–Fock_orbitals_[binding_eV,kinetic_eV,electrons]": [[8.7, 46.3, 2, "moved to the ionisation energy"], [10.9, 73.1, 1], [11.4, 51.7, 1], [11.5, 57.6, 1], [11.6, 66.4, 1], [12.0, 49.5, 1], [12.2, 66.9, 1], [12.4, 53.6, 2], [12.7, 37.4, 2], [14.3, 144.4, 1], [14.7, 42.4, 2], [15.1, 83.3, 1], [15.2, 49.5, 1], [15.3, 34.2, 2], [15.4, 27.9, 1], [15.5, 44.7, 1], [15.7, 29.6, 2], [15.7, 132.4, 1], [16.0, 112.1, 1], [16.3, 189.4, 1], [17.1, 37.6, 1], [17.2, 33.2, 1], [17.2, 85.2, 1], [17.5, 69.4, 1], [17.7, 55.2, 1], [17.9, 36.8, 1], [18.1, 235.8, 1], [18.2, 209.0, 1], [18.5, 87.2, 1], [19.3, 156.9, 1], [19.5, 45.2, 1], [19.6, 74.7, 1], [20.2, 241.0, 1], [20.4, 203.6, 1], [24.0, 43.6, 2], [26.2, 38.3, 2], [27.4, 38.5, 2], [31.3, 50.3, 2], [33.5, 73.3, 2], [34.6, 49.3, 2], [85.3, 125.6, 3], [92.4, 127.6, 3], [131.9, 66.2, 1], [137.9, 66.9, 1], [306.6, 436.0, 8], [422.6, 601.8, 4], [557.1, 794.5, 2]], "BEB_cross_section_Å²": {"8 eV": 0.0429, "10 eV": 0.429, "12 eV": 0.864, "15 eV": 2.19, "20 eV": 5.48, "30 eV": 10.9, "50 eV": 16.0, "70 eV": 17.6, "100 eV": 17.8, "200 eV": 15.0, "500 eV": 9.36, "1000 eV": 5.84}, "its_peak": {"eV": 86, "Å²": 17.9}, "BEB_rate_coefficient_for_Maxwellian_electrons_m³_per_s": {"kT = 2 eV": {"value": 5.6e-16, "with_the_methods'_highest_and_lowest_ionisation_energies": [5.3e-16, 6.6e-16]}, "kT = 3 eV": {"value": 3.6e-15, "with_the_methods'_highest_and_lowest_ionisation_energies": [3.5e-15, 4e-15]}, "kT = 5 eV": {"value": 2.1e-14, "with_the_methods'_highest_and_lowest_ionisation_energies": [2.1e-14, 2.2e-14]}, "kT = 10 eV": {"value": 1.1e-13, "with_the_methods'_highest_and_lowest_ionisation_energies": [1.1e-13, 1.1e-13]}}, "on_G₀W₀'s_levels": {"G₀W₀_levels_[binding_eV,kinetic_eV,electrons,make-up]": [[8.0, 54.1, 2, "82% N 2p"], [9.1, 110.5, 1, "32% N 2p, 30% O 2p"], [10.0, 123.6, 1, "55% O 2p, 37% Ni 3d"], [10.1, 84.7, 2, "82% O 2p"], [10.2, 81.1, 1, "42% N 2p"], [10.3, 196.7, 2, "74% Ni 3d"], [10.7, 62.6, 1, "47% N 2p"], [10.8, 80.3, 1, "44% N 2p, 20% Ni 3d"], [11.0, 75.7, 1, "44% O 2p, 23% N 2p"], [11.4, 201.8, 1, "71% Ni 3d"], [11.5, 75.0, 1, "32% C 2p, 28% N 2p"], [11.8, 66.2, 1, "35% C 2p, 27% N 2p"], [12.0, 117.5, 1, "42% Ni 3d"], [12.0, 207.7, 2, "84% Ni 3d"], [13.5, 59.0, 1, "48% C 2p, 24% H 1s"], [13.7, 135.1, 1, "49% Ni 3d, 28% C 2p"], [13.8, 41.2, 1, "50% C 2p, 23% N 2p"], [14.2, 34.4, 2, "53% C 2p, 32% H 1s"], [14.2, 98.1, 1, "37% C 2p, 33% Ni 3d"], [14.2, 122.6, 1, "42% Ni 3d"], [14.5, 28.2, 1, "58% C 2p, 35% H 1s"], [14.5, 54.2, 1, "50% C 2p, 24% H 1s"], [14.8, 31.6, 2, "55% C 2p, 29% H 1s"], [14.9, 27.5, 1, "54% C 2p, 31% H 1s"], [15.3, 68.6, 1, "60% O 2p"], [15.5, 84.5, 1, "47% O 2p, 20% Ni 3d"], [15.8, 27.0, 1, "56% C 2p"], [15.8, 34.0, 1, "53% C 2p, 21% N 2p"], [16.4, 33.4, 1, "50% C 2p, 25% N 2p"], [16.5, 42.6, 2, "44% C 2p, 26% N 2p"], [16.6, 50.6, 1, "39% C 2p, 24% N 2p"], [17.5, 43.5, 2, "36% C 2p"], [21.3, 43.7, 2, "31% C 2s, 30% H 1s"], [23.2, 39.0, 2, "39% C 2s, 25% H 1s"], [23.9, 39.7, 2, "50% C 2s, 26% H 1s"], [26.6, 50.8, 2, "44% N 2s, 24% C 2p"], [28.9, 74.3, 2, "76% O 2s"], [29.2, 50.0, 2, "41% N 2s, 34% C 2s"], [73.7, 125.3, 3, "100% Ni 3p", "DFT's"], [76.5, 126.6, 3, "100% Ni 3p", "DFT's"], [114.8, 66.0, 1, "99% Ni 3s", "DFT's"], [117.4, 66.4, 1, "99% Ni 3s", "DFT's"], [280.6, 435.5, 8, "99% C 1s", "DFT's"], [391.7, 601.3, 4, "100% N 1s", "DFT's"], [521.4, 793.9, 2, "100% O 1s", "DFT's"]], "BEB_cross_section_Å²": {"8 eV": 0.00335, "10 eV": 0.346, "12 eV": 1.14, "15 eV": 2.87, "20 eV": 6.9, "30 eV": 13.0, "50 eV": 18.7, "70 eV": 20.4, "100 eV": 20.6, "200 eV": 17.5, "500 eV": 11.0, "1000 eV": 6.85}, "its_peak": {"eV": 86, "Å²": 20.7}, "BEB_rate_coefficient_for_Maxwellian_electrons_m³_per_s": {"kT = 2 eV": 6.3e-16, "kT = 3 eV": 4.4e-15, "kT = 5 eV": 2.6e-14, "kT = 10 eV": 1.3e-13}, "agreement": "Its first level, at 7.95 eV, is 2% above ωB97M-V's vertical ionisation energy. Its peak is 16% above that on Hartree–Fock's levels, and its rate at kT = 3 eV is 21% above theirs."}, "in_ωB97M-V": {"dipole_moment_D": 4.22, "mean_polarisability_Å³": 14.6}, "atoms_in_ωB97X-D3(BJ)_Å": "Ni 0.000 0.000 0.000; O -1.624 -0.428 -0.559; H -2.009 0.001 -1.328; C 2.559 -0.188 1.904; N 1.709 0.252 0.824; C 2.089 1.205 -0.054; C 3.431 1.880 0.023; N 1.158 1.440 -0.941; C 1.270 2.403 -2.011; H 3.512 -0.621 1.546; H 2.040 -0.970 2.477; H 2.806 0.627 2.610; H 3.557 2.634 -0.763; H 3.551 2.365 1.004; H 4.232 1.131 -0.071; H 2.090 2.163 -2.713; H 0.335 2.402 -2.589; H 1.426 3.433 -1.641", "run_times": ["ωB97X-D3(BJ) relaxations of a neutral species, with its vibrations, and its single points in four functionals and with spin–orbit coupling, and its ions at that structure, its Hartree–Fock orbitals and its dipole in small fields, in PySCF (18 atoms): 3,313 s on 8 vCPUs (AMD EPYC).", "ωB97X-D3(BJ) single points of a neutral and its cation, with the neutral's Hartree–Fock orbitals and G0W0 levels, in PySCF (18 atoms): 241 s on 8 vCPUs (AMD EPYC)."]}